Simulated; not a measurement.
{"formula": "Ti2VIn", "space_group": "P4/mmm", "property": "orbital make-up of the electronic states", "method": {"name": "r²SCAN, with Löwdin's projections of the states", "program": "our DFT code", "known_error": "In our tests on 61 crystals, our DFT code and VASP agreed within 0.05 eV on a centre and 1 point on a share nine times in ten, but another choice of orbitals often changes a share by 10 to 60% of itself, and typically moves a centre by 0.1 eV, or by 0.3 for an early metal's d and 0.7 for a metal's p."}, "notes": ["Our DFT code projects the states on free atoms' orbitals, made orthogonal by Löwdin's method, and our own script averages over energy, so counts and shares are approximate.", "A shell's centre is the mean energy of the middle 80% of its filled states, over all its element's atoms, and its marks are the means around their 10% and 90% points. Its count includes its share of the bonds, so a formally empty shell has one too.", "Energies are from the Fermi level, and states are counted down to −17 eV. A shell may have gaps between its marks, so its centre is a mean and needn't be a level. Weight in a distant band can pull a mark far out, and the centre too.", "Densities of states are of both spins, and are converged to about 5%, except beside narrow peaks and in dips. Those at the Fermi level are averaged over about 0.1 eV, so beside a steep edge they take in its tail.", "The rest of the states lies in shells that aren't named, such as most elements' outer s, or in no orbital, as between the atoms. Most metals' empty p shells aren't projected on, so their neighbours' counts and shares take in part of that weight.", "These states are calculated without spin–orbit coupling, which would split In 5p.", "The remaining notes are on the crystal's structure and ground state.", "r²SCAN can give a metal moments that are too large, or that the real one lacks, and can choose the wrong order."], "values": {"filled_shells": {"Ti 3d": {"electrons_per_atom": 2.9, "centre_eV": -1.39, "lower_mark_eV": -3.1, "upper_mark_eV": -0.3}, "V 3d": {"electrons_per_atom": 3.9, "centre_eV": -1.36, "lower_mark_eV": -2.5, "upper_mark_eV": -0.4}, "In 5s": {"electrons_per_atom": 1.2, "centre_eV": -6.11, "lower_mark_eV": -8.3, "upper_mark_eV": -3.0}, "In 5p": {"electrons_per_atom": 2.6, "centre_eV": -2.71, "lower_mark_eV": -6.2, "upper_mark_eV": -0.7}}, "states_at_the_fermi_level_per_eV_per_atom": 0.67, "mean_states_per_eV_per_atom_in_ranges_from_the_fermi_level": {"−1.5 to 0 eV": 1.17, "−0.3 to 0 eV": 0.75, "0 to 0.3 eV": 0.65, "0 to 1.5 eV": 0.97}, "shares_at_the_fermi_level_percent": {"Ti 3d": 59, "V 3d": 31, "In 5p": 7, "the rest": 4}, "states_at_the_fermi_level_per_eV_per_atom_of_its_element": {"Ti 3d": 0.79, "V 3d": 0.82, "In 5s": 0.006, "In 5p": 0.18}}, "structure": {"cell": {"a": 3.295, "c": 6.407}, "sites": [["Ti", "2g", 0, 0, 0.2175], ["V", "1c", 0.5, 0.5, 0], ["In", "1d", 0.5, 0.5, 0.5]], "relaxed_in": "r²SCAN", "starting_structure": "a calculated one from the Open Quantum Materials Database"}, "ground_state": {"method": "r²SCAN", "program": "our DFT code", "energy_above_hull_meV_per_atom": 0, "magnetic_order": "antiferromagnetic"}, "notes_on_the_results": {"notes": ["Within 1.5 eV of the Fermi level the density of states, per eV and atom and averaged over about 0.1 eV, is highest (1.78) at −1.20 eV. It stays above half of that from −2.28 to −0.43 eV, which reaches beyond those 1.5 eV. Within 1.5 eV of the Fermi level it is lowest (0.61) at +0.15 eV."]}, "run_times": {"this_property": ["Our DFT code, r²SCAN single point with density of states (8 atoms, 363 k-points, 2,000-point k-mesh for the density of states, spin-polarised): 18 s on 16 vCPUs (AMD EPYC)."]}}